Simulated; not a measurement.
{"formula": "LaTiTaO6", "space_group": "C2", "property": "Seebeck coefficient against doping and temperature", "of": {"carriers": "electrons"}, "method": {"name": "Boltzmann equation at a constant relaxation time, on r²SCAN's bands with spin–orbit coupling", "program": "The DFT code and BoltzTraP2 26.3.1", "known_error": "In our only tests with gaps over 1 eV in r²SCAN, on three oxides and TiCoSb, whose gaps reach 2.2 eV, it fell short of all 14 measured coefficients, typically by a third."}, "notes": ["BoltzTraP2 interpolated the bands from 91 k-points that symmetry leaves distinct, and misses further points near the edges by about 3 meV.", "Each mass is that of one parabolic band with as many electrons and the same conductivity or Seebeck coefficient.", "The values without an axis are for grains of all orientations side by side. In so low a symmetry the axes are the conductivity's principal ones, which are found anew at each doping and temperature.", "While one sign of carrier conducts, the coefficient depends on how the relaxation time changes with energy, and not on its length. The second set of values has scattering in proportion to the density of states, which in doped crystals missed measurements by more, nearly always falling short, and sometimes had the wrong sign.", "Doping only moves the Fermi level in the static crystal's bands, which is crude at 10²¹ per cm³. Phonon drag and polarons are left out, and whether the crystal can be so doped or so heated isn't calculated.", "The remaining notes are on the crystal's structure and ground state.", "In a wide-gap oxide of Ti, V, Nb, Ta, Mo or W, the gap in r²SCAN is typically 0 to 15% below the measured edge of absorption, by our tests."], "caution": "Some of these results are doubtful; see the notes after them.", "structure": {"cell": {"a": 11.226, "b": 8.861, "c": 5.272, "beta": 115.09}, "sites": [["La", "2a", 0, 0, 0], ["La", "2b", 0, 0.3877, 0.5], ["Ti", "4c", 0.2365, 0.6112, 0.2022], ["Ta", "4c", 0.2336, 0.7755, 0.6989], ["O", "4c", 0.1405, 0.1536, 0.4007], ["O", "4c", 0.1411, 0.2347, 0.8997], ["O", "4c", 0.1418, 0.6124, 0.7944], ["O", "4c", 0.1413, 0.7723, 0.2887], ["O", "4c", 0.1412, 0.9398, 0.7733], ["O", "4c", 0.146, 0.4515, 0.2789]], "relaxed_in": "r²SCAN", "starting_structure": "a calculated one from the Materials Project"}, "values": {"net_doping_per_cm3": [1e+18, 1e+19, 1e+20, 1e+21], "seebeck_coefficient_microvolt_per_K": {"300 K": [-740, -541, -344, -154], "600 K": [-814, -615, -417, -221], "900 K": [-852, -654, -455, -258]}, "seebeck_coefficient_with_scattering_by_density_of_states_microvolt_per_K": {"300 K": [-681, -483, -286, -103], "600 K": [-770, -572, -374, -179], "900 K": [-818, -620, -421, -224]}, "seebeck_coefficient_by_axis_microvolt_per_K": {"best conducting": {"300 K": [-754, -555, -358, -164], "600 K": [-817, -618, -420, -222], "900 K": [-850, -652, -453, -255]}, "second": {"300 K": [-717, -519, -321, -131], "600 K": [-795, -597, -398, -203], "900 K": [-838, -639, -441, -243]}, "third": {"300 K": [-722, -524, -327, -147], "600 K": [-827, -629, -431, -240], "900 K": [-878, -680, -482, -286]}}, "conductivity_over_relaxation_time_1e18_per_ohm_m_s": {"300 K": [0.0035, 0.035, 0.35, 2.9], "600 K": [0.0019, 0.019, 0.19, 1.7], "900 K": [0.0013, 0.013, 0.13, 1.2]}, "conductivity_over_relaxation_time_by_axis_1e18_per_ohm_m_s": {"best conducting": {"300 K": [0.0063, 0.063, 0.62, 5.5], "600 K": [0.0037, 0.037, 0.36, 3.3], "900 K": [0.0024, 0.024, 0.24, 2.3]}, "second": {"300 K": [0.0027, 0.027, 0.26, 2.0], "600 K": [0.0012, 0.012, 0.12, 1.1], "900 K": [0.00076, 0.0076, 0.075, 0.69]}, "third": {"300 K": [0.0015, 0.015, 0.15, 1.1], "600 K": [0.00082, 0.0082, 0.081, 0.74], "900 K": [0.0006, 0.006, 0.06, 0.57]}}, "fermi_level_above_the_conduction_band_bottom_eV": {"300 K": [-0.17, -0.11, -0.05, 0.02], "600 K": [-0.4, -0.28, -0.16, -0.04], "900 K": [-0.65, -0.47, -0.29, -0.11]}, "conductivity_mass_in_electron_masses": {"300 K": [8.0, 8.0, 8.2, 9.7], "600 K": [15, 15, 15, 16], "900 K": [22, 22, 22, 24]}, "seebeck_mass_in_electron_masses": {"300 K": [6.7, 6.7, 6.7, 6.4], "600 K": [6.0, 6.0, 5.9, 5.7], "900 K": [5.4, 5.4, 5.3, 5.2]}, "highest_power_factor_over_relaxation_time_1e10_W_per_m_K2_s": {"300 K": 7.1, "600 K": 8.4, "900 K": 7.8}, "doping_at_that_power_factor_per_cm3": {"300 K": 7e+20, "600 K": 1e+21, "900 K": 1e+21}, "seebeck_coefficient_at_that_power_factor_microvolt_per_K": {"300 K": -181, "600 K": -221, "900 K": -258}, "gap_of_these_bands_eV": 3.9}, "ground_state": {"method": "r²SCAN", "program": "dft", "energy_above_hull_meV_per_atom": 16, "magnetic_order": "none"}, "notes_on_the_results": {"notes": ["The electrons are so heavy that they may hop rather than move in bands, which the calculation assumes.", "The bands have a gap of 3.90 eV, against a gap of 3.93 eV without spin–orbit coupling. r²SCAN puts empty f bands too low and filled ones too high, so these results would be unreliable if the narrow f bands of La lay near a band edge, which this calculation doesn't tell.", "Within 0.3 eV of their bottom, the conduction bands have minima at the zone-boundary point k = (0.5, 0.5, −0.5) (2 valleys), at the zone-boundary point k = (0, 0, 0.5) (one valley, 0.07 eV higher), at the zone-boundary point k = (0.5, 0.5, −0.5) (one valley, in one spin–orbit branch, 0.20 eV higher), at the zone-boundary point k = (0.5, 0.5, −0.5) (2 valleys, in one spin–orbit branch, 0.21 eV higher) and further off at other points. Here k is in the reciprocal axes of the conventional cell. Valleys with a barrier of under 15 meV between them count as one. Where the coupling parts the spins, a valley that is named for a point may lie beside it.", "The highest power factor is sought among the dopings of 10¹⁷ to 10²¹ per cm³ that give the coefficient the carriers' own sign, and leave the Fermi level within 0.5 eV of the gap. At 600 and 900 K it is still rising at one of those limits.", "The remaining notes are on the crystal's structure and ground state.", "The crystal lies 16 meV per atom above another structure of this formula, one from the Materials Project in space group Pna2_1."]}, "run_times": {"this_property": ["r²SCAN+SOC single point with band energies, 2 runs (18 atoms, 36 k-points): 37 s (bands at 54 k-points) and 65 s (bands at 77 k-points) on 16 vCPUs (Intel Xeon).", "BoltzTraP2, band interpolation and Boltzmann transport (18 atoms, 40 bands, 91 irreducible k-points): 10 s on 4 vCPUs (Intel Xeon).", "BoltzTraP2, band interpolation and search for valleys (18 atoms, 40 bands, 91 irreducible k-points): 3 s on 4 vCPUs (Intel Xeon).", "Together these used 28 vCPU-minutes."]}}